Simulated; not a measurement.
{"formula": "Co2(PO4)F", "space_group": "C2/c", "property": "effective masses", "method": {"name": "r²SCAN+U without spin–orbit coupling or phonons, as the bare bands' conductivity masses, averaged over each edge's carriers at 300 K", "program": "The DFT code and BoltzTraP2 26.3.1"}, "notes": ["A carrier's mass is the harmonic mean over directions.", "The distance to the next band is the least at one k-point, among the states within 0.1 eV of the edge.", "The moments are held in their order, which a real crystal may have lost at 300 K. Another order, even of nearly the same energy, can halve or double a heavy mass.", "Values are capped at 50 mₑ. A heavier mass is only rough, and the interpolation's noise can make it far too light.", "These masses can depend strongly on the U, and with the same U two codes differed by a quarter in one of our tests. Real carriers in such a crystal may hop as small polarons, which are left out.", "Coordinates of k are in the reciprocal axes of the conventional cell.", "The remaining notes are on the crystal's structure and ground state.", "In our tests on oxides, the gap in r²SCAN with a U missed measured ones by 0.5 eV on average, and was about as often too wide as too narrow.", "r²SCAN+U can choose the wrong magnetic order, or give one to a crystal that really has none."], "caution": "Some of these results are doubtful; see the notes after them.", "structure": {"cell": {"a": 13.042, "b": 6.408, "c": 9.776, "beta": 119.23}, "sites": [["Co", "8f", 0.0577, 0.2204, 0.0039], ["Co", "8f", 0.1547, 0.3987, 0.356], ["P", "8f", 0.1759, 0.0979, 0.8085], ["O", "8f", 0.0802, 0.0406, 0.6414], ["O", "8f", 0.1321, 0.2857, 0.8649], ["O", "8f", 0.1952, 0.0847, 0.421], ["O", "8f", 0.2109, 0.3449, 0.1941], ["F", "8f", 0.0094, 0.3937, 0.3874]], "relaxed_in": "r²SCAN+U (U = 2.3 eV on Co)", "starting_structure": "a calculated one from the Materials Project"}, "values": {"electron_mass_mₑ": "over 50", "electron_masses_by_direction_mₑ": {"at 9° from the normal to the bc plane": "over 50", "along b": "over 50", "at 9° from c": "over 50"}, "electron_density_of_states_mass_mₑ": 36, "effective_density_of_conduction_states_at_300_K_per_cm3": 5.5e+21, "conduction_bottom_at": "zone-boundary point k = (0.5, 0.5, 0)", "distance_to_the_next_conduction_band_of_its_spin_eV": 0.0, "hole_mass_mₑ": 8.7, "hole_masses_by_direction_mₑ": {"at 12° from a": 6.7, "along b": 8.8, "at 12° from the normal to the ab plane": 12}, "hole_density_of_states_mass_mₑ": 7.0, "effective_density_of_valence_states_at_300_K_per_cm3": 4.6e+20, "valence_top_at": "Γ", "distance_to_the_next_valence_band_of_its_spin_eV": 0.01}, "ground_state": {"method": "r²SCAN+U", "program": "dft", "energy_above_hull_meV_per_atom": 0, "magnetic_order": "antiferromagnetic"}, "notes_on_the_results": {"notes": ["Electrons, whose edge lies at the zone-boundary point k = (0.5, 0.5, 0): 140 mₑ at 9° from the normal to the bc plane, 160 along b and 210 at 9° from c, with a harmonic mean of 170. Their density-of-states mass, with all bands and valleys, is 36.4 mₑ. At the edge's own wavevector, the next band of its spin lies 0.03 eV higher. Among the states within 0.1 eV of the edge, that vertical distance falls to zero.", "HSE06 puts the conduction bottom at Γ, so the electrons' masses may differ from these."], "on_the_method": {"known_error": "We have no test on magnets or on bands as narrow as its electrons' and holes', whose masses depend strongly on the functional and the U, and whose real carriers often hop as small polarons."}}, "run_times": {"this_property": ["r²SCAN+U single point with band energies, 5 runs (32 atoms, 120 k-points, spin-polarised): from 44 s (bands at 1 k-point) to 3.2 min (bands at 307 k-points) on 16 vCPUs (AMD EPYC), summing to 10 min.", "BoltzTraP2, band interpolation and Boltzmann transport (32 atoms, 26 bands, 365 irreducible k-points): 7 s on 4 vCPUs (AMD EPYC).", "Together these used 2.8 vCPU-hours."]}}